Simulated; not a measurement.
{"formula": "HfTi2Te4", "space_group": "C2/m", "property": "electric field gradients and quadrupole couplings", "method": {"name": "r²SCAN+rVV10", "program": "dft", "known_error": "In our tests on 74 crystals, none a known magnet or with a U, 83 quadrupole couplings lay typically 10% from the measured ones, but small ones can be far off, and in four salts with nearly degenerate d orbitals Fe's Mössbauer splittings were mostly 1.6 to 3 times too large."}, "notes": ["The gradients are for atoms at rest. Vzz is the tensor's principal value of largest size. A coupling is the size of eQVzz/h, for the isotope's tabulated quadrupole moment Q (Stone, IAEA, INDC(NDS)-0833, 2021). A site's number counts its element's sites in the structure's order.", "Spin–orbit coupling is left out, which can move the gradients at and beside Hf and Te. In our tests it moved some heavy elements' by next to nothing, and Bi's in Bi₂Se₃ by over half.", "The gradients are those of the magnetic state, whose order, uneven filling of the orbitals or slight distortion can give a site a gradient or an asymmetry that the structure's symmetry forbids. Where it makes a site's atoms differ, the largest is given. An NQR line leaves out the hyperfine field of that order, which would split it.", "The remaining notes are on the crystal's structure and ground state.", "r²SCAN+rVV10 can give a metal moments that are too large, or that the real one lacks, and can choose the wrong order."], "caution": "Some of these results are doubtful; see the notes after them.", "structure": {"cell": {"a": 14.564, "b": 3.927, "c": 7.14, "beta": 119.22}, "sites": [["Hf", "2a", 0, 0, 0], ["Ti", "4i", 0.2459, 0, 0.1984], ["Te", "4i", 0.1119, 0, 0.7647], ["Te", "4i", 0.363, 0, 0.6891]], "relaxed_in": "r²SCAN+rVV10", "starting_structure": "a calculated one from the Alexandria database"}, "values": {"sites": {"Hf": {"Vzz_1e21_V_per_m2": -20.1, "asymmetry": 0.76, "isotope": "177Hf", "quadrupole_coupling_size_MHz": 1639, "highest_NQR_line_MHz": 330}, "Ti": {"Vzz_1e21_V_per_m2": -2.84, "asymmetry": 0.42, "Vzz_axis": "at 59° to its shortest bond (to Te)", "isotope": "49Ti", "quadrupole_coupling_size_MHz": 16.9, "highest_NQR_line_MHz": 3.56}, "Te1": {"Vzz_1e21_V_per_m2": 3.39, "asymmetry": 0.79}, "Te2": {"Vzz_1e21_V_per_m2": -5.4, "asymmetry": 0.49}}}, "ground_state": {"method": "r²SCAN+rVV10", "program": "dft", "energy_above_hull_meV_per_atom": 27, "magnetic_order": "ferromagnetic", "kind_of_order_is_decided_in_this_method": false}, "notes_on_the_results": {"notes": ["At Hf, Te1 and Te2, a coarser mesh of k-points may change the gradient by up to a quarter, or by 0.04 × 10²¹ V/m² where it is small.", "The remaining notes are on the crystal's structure and ground state.", "The magnetic order is undecided, since the lowest states are too close to rank with confidence."]}, "run_times": {"this_property": ["r²SCAN+rVV10 single point with electric field gradients, 2 runs (7 atoms, spin-polarised): 90 s (1,080 k-points) and 2.6 min (2,304 k-points) on 16 vCPUs (AMD EPYC)."]}}